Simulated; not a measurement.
{"formula": "Mg2Mo3O8", "space_group": "P6_3mc", "property": "surface energy and band edges", "of": {"face": "(0 0 0 1)", "terminations": ["Mg, with O at 0.53 Å beneath it as cut", "Mg, with 3 O at 1.21 Å beneath it as cut"]}, "method": {"name": "r²SCAN+U (U = 2.7 eV on Mo) on a slab", "program": "dft"}, "notes": ["The cut breaks 13.9 Mg–O (1.96 to 2.11 Å) bonds per nm², for the two new faces together.", "The slab's two sides differ, so its energy and stress are their means, and any pair of numbers is in the order of the terminations.", "With a U, the d or f electrons at a face may have several states, and no other was sought.", "The slab is bare and stoichiometric. A learned potential (PET-OMat) chose its cut.", "The remaining notes are on the crystal's structure and ground state.", "In our tests on oxides, the gap in r²SCAN with a U missed measured ones by 0.5 eV on average, and was about as often too wide as too narrow.", "A U works against bonds between atoms of Mo or W, and favours moments in their place: in our tests with r²SCAN, it removed the pairs of MoO₂'s measured structure, and took the real La₂Mo₂O₇ from 9 to 67 meV per atom above the hull. This crystal has such bonds, so its energy above the hull is probably too high."], "caution": "Some of these results are doubtful; see the notes after them.", "structure": {"cell": {"a": 5.764, "c": 9.909}, "sites": [["Mg", "2b", "1/3", "2/3", 0], ["Mg", "2b", "1/3", "2/3", 0.4347], ["Mo", "6c", 0.1456, 0.8544, 0.6964], ["O", "2a", 0, 0, 0.0532], ["O", "2b", "1/3", "2/3", 0.8021], ["O", "6c", 0.1678, 0.8322, 0.3129], ["O", "6c", 0.4873, 0.5127, 0.5801]], "relaxed_in": "r²SCAN+U (U = 2.7 eV on Mo)", "starting_structure": "a measured one from the Crystallography Open Database", "slab": {"atoms": 78, "thickness_A": 29.7, "surface_cell": {"a": 5.76, "b": 5.76, "gamma": 120.0}}}, "values": {"mean_surface_energy_J_per_m2": null, "ionisation_energy_eV": null, "electron_affinity_eV": null}, "ground_state": {"method": "r²SCAN+U", "program": "dft", "energy_above_hull_meV_per_atom": 68, "magnetic_order": "none"}, "notes_on_the_results": {"notes": ["As cut, the slab has an electric field inside, from a polar cut or from charge that passes between its sides, and it wasn't relaxed. Another termination of this face needn't have one. Such a field tilts a slab's levels, and makes its energy depend on its thickness. So its figures are unreliable, and none is given as a value."], "on_the_method": {"known_error": "None applies, since it gives no value."}}, "run_times": {"this_property": ["The learned potential PET-OMat, first guess at the structure, which DFT may not use (26 atoms): 12 s on 4 vCPUs (AMD EPYC).", "The learned potential PET-OMat, screening and relaxations of candidate slabs, 6 runs: from 12 s (at most 128 atoms) to 6.1 min (at most 200 atoms, 7 faces) on 16 vCPUs, summing to 16 min.", "r²SCAN+U single point, 12 runs: from 12 s (26 atoms, 72 k-points) to 15 min (78 atoms, 100 k-points, cell with vacuum) on 16 vCPUs, summing to 51 min.", "r²SCAN+U single point, 3 runs (26 atoms): from 15 s (48 k-points) to 51 s (105 k-points) on 4 vCPUs (AMD EPYC), summing to 1.7 min.", "r²SCAN+U single point, 7 runs (cell with vacuum): from 38 min (182 atoms, 8 k-points) to 3.0 h (182 atoms, 30 k-points) on 32 vCPUs, summing to 13 h.", "r²SCAN+U single point, with its SCF unconverged, 6 runs (cell with vacuum): from 18 min (156 atoms, 8 k-points) to 80 min (156 atoms, 40 k-points) on 32 vCPUs, summing to 4.4 h.", "r²SCAN+U single point, out of memory, 2 runs (156 atoms, 40 k-points, cell with vacuum): 28 to 62 s each on 32 vCPUs.", "r²SCAN+U relaxation in a fixed cell, 4 runs (cell with vacuum): from 6.8 min (78 atoms, 6 k-points, 10 steps) to 37 min (130 atoms, 12 k-points, 7 steps) on 16 vCPUs (AMD EPYC), summing to 86 min.", "r²SCAN+U single point with band energies, 2 runs (130 atoms, 15 k-points, bands at 18 k-points, cell with vacuum): 6.3 to 10 min each on 32 vCPUs (AMD EPYC).", "r²SCAN+U single point with band energies (26 atoms, 48 k-points, bands at 1 k-point): 18 s on 4 vCPUs (AMD EPYC).", "HSE06 single point with band energies (26 atoms, 48 k-points, bands at 1 k-point): 38 s on 16 vCPUs (AMD EPYC).", "HSE06 single point, 2 runs (78 atoms, 6 k-points, cell with vacuum): 21 to 26 min each on 16 vCPUs (AMD EPYC).", "Together these used 625 vCPU-hours.", "These runs were for 7 cuts of its faces together."]}}